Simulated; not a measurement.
{"material": "A free film of polar orthorhombic (Pca2₁) Hf0.5Zr0.5O2 with (011) faces, 8 layers of cations thick, at its crystal's own lattice, with 2 × (OH⁻ added on the polarisation's positive face and H⁺ added on its negative one) in the cell", "series": ["A free film of polar orthorhombic (Pca2₁) Hf0.5Zr0.5O2 with (011) faces, 8 layers of cations thick, at its crystal's own lattice. What changes is what cancels the polarisation's bound charge.", "A free film of polar orthorhombic (Pca2₁) Hf0.5Zr0.5O2 with (011) faces, 8 layers of cations thick, at its crystal's own lattice, with n × (OH⁻ added on the polarisation's positive face and H⁺ added on its negative one) in the cell. What changes is the number n.", "A free film of a compound in the phase polar orthorhombic (Pca2₁) with (011) faces, 8 layers of cations thick, at its crystal's own lattice, with 2 × (OH⁻ added on the polarisation's positive face and H⁺ added on its negative one) in the cell. What changes is the compound."], "method": "Plane-wave PAW DFT in VASP 6.6.1, with static nuclei and a 600 eV cutoff, on a neutral periodic film of Zr8Hf8O34H4 with 14 Å of vacuum and a dipole correction. It was cut from the crystal's r²SCAN+rVV10 structure (indexed on a cell of 5.248, 5.039 and 5.061 Å at 90.0°, 90.2° and 90.0°), with a face of 5.248 × 7.142 Å at 89.9°. Hf and Zr fill alternate planes, which cross the film. Energies are on a 2×1 k-mesh that is shifted off Γ. Levels are on a 2×2 one with Γ, which can miss a band's edge, and so are HSE06's energies, as differences from r²SCAN+rVV10's. One-shot HSE06 is HSE06's energy and levels on r²SCAN+rVV10's orbitals, without self-consistency. There is no vibrational energy, substrate or electrode. The learned potential PET-MAD, with an electrostatic term of ours, relaxed 1192 arrangements of a face on 2 cuts of the crystal, with the inside held, and then 64 whole films. It also relaxed 7 starts made from the forms that like films take at another thickness or strain, in a smaller cell or in a like compound, or from its own with Hf and Zr exchanged. With steps from PET-MAD, r²SCAN+rVV10 relaxed 9 structures, and this is the lowest that keeps the phase. The others ended -0.01, +0.01, +0.01, +0.01, +0.01, +0.02, +0.02 and -0.28 eV from it. No larger cell was searched, and no other phase unless this film or a like one fell into it. Every atom was free, with no symmetry. The other functionals' values are single points on that structure and on its crystal's. By our own marks, a film keeps its phase if at most a twentieth of its middle layers' bonds break, as few are new, and as vectors they lie within 0.35 Å of the crystal's on average. A bond that moves by over 1.2 Å counts as broken.", "known_errors": ["We have no measured energy for this sort of ending.", "The crystals' ionisation energies in HSE06, one-shot or self-consistent, against 9 from photoemission on oxides and GaN: 7% off on average (our mark is 10%), and 3 are too large in size; the changes between them are 71% off (mark 50%), and 24 of 27 go the right way. This missed our marks.", "A search with twice the effort, from another seed, found a lower form, by over 0.02 J/m², in 3 of 34 films with an ending or moved ions that keep their phase. The largest gain was 0.09 J/m², or 8% of their mean surface energy.", "The records give the forms so found, but a film with no such start may have missed as much.", "With hydrogen on the faces, the levels depend on which of several nearly tied arrangements is lowest. In 33 of our first 94 watered films with several forms, those within 0.1 eV of each other differed by over 0.5 eV in the vacuum's step, and by up to 1.9 eV, or 30% of an ionisation energy.", "In PBEsol, Quantum ESPRESSO's energies for each area differ from VASP's by 1.1% on average, in 82 of our bare films.", "On average over the 306 of our bare Hf0.5Zr0.5O2 films that had both, one-shot HSE06 differs from self-consistent HSE06 by 0.2% in the energy for each area, +0.05 eV (+0.6%) in the ionisation energy and +0.13 eV (+2.4%) in the gap."], "doubts": ["Some of these results are doubtful; see the notes after them."], "thickness_at_the_crystal's_density_nm": 1.43, "r²SCAN+rVV10_phase": "Of the 81 bonds that its middle has as cut, it has broken 4, and it has made 2 new. As vectors they lie 0.32 Å from the crystal's. The coordination there is 6.8. So it keeps its phase. It is only metastable, as another film that was found lies 0.28 eV a cell (17 meV per cation) lower in r²SCAN+rVV10, at the same lattice. Of the 81 bonds that that one's middle has as cut, it has broken 17, and it has made 3 new. As vectors they lie 0.57 Å from the crystal's. The coordination there is 6.3. So it has left its phase, as it was cut. Of the compound's crystals that we calculated, each turned and strained to fit, the nearest to its middle is monoclinic (P2₁/c), with the atoms a root-mean-square 0.23 Å off, and the next is non-polar orthorhombic (Pbcn), at 0.33 Å. That is no close fit.", "energies": {"about": "The film's energy over that of its crystal and the gases, for the area of its two faces, so it's their mean. The cell takes up 2 H2O, as free molecules at 0 K.", "excess_energy_J_per_m2": {"r²SCAN+rVV10": 1.196, "r²SCAN": 1.058, "PBEsol": 0.961, "LDA": 0.977, "one-shot HSE06": 1.063, "HSE06": 1.061, "spread_as_percent_of_the_main_value": 20}, "the_compound's_usual_phase": "monoclinic (P2₁/c)", "the_film's_energy_over_that_phase's_crystal_and_the_gases_meV_per_cation": {"r²SCAN+rVV10": 388.5, "r²SCAN": 364.0, "PBEsol": 336.1, "LDA": 329.1, "one-shot HSE06": 377.0, "HSE06": 376.8}, "its_own_crystal's_part_of_that_meV_per_cation": {"r²SCAN+rVV10": 38.7, "r²SCAN": 54.6, "PBEsol": 55.2, "LDA": 43.3, "one-shot HSE06": 66.1, "HSE06": 66.5}, "energy_of_the_change_from_the_bare_film_eV": {"for": "each pair of charges", "r²SCAN+rVV10": -1.962, "r²SCAN": -1.683, "PBEsol": -1.618, "LDA": -2.107, "one-shot HSE06": -1.339, "HSE06": -1.334, "methods_agree_on_the_sign": "yes"}}, "r²SCAN+rVV10_stress": {"about": "The film's stress beyond its crystal's, as the mean of its two faces. It's positive where a face would shrink, and x is along the cell's first axis.", "excess_stress_N_per_m": {"xx": -1.64, "yy": 3.85, "xy": 0.32}}, "r²SCAN+rVV10_polarisation": {"the_crystal's_bound_charge_by_formal_charges": "0.91 e on each face of the cell (39 μC/cm²), positive on the bottom", "opposite_charge_of_the_moved_ions_e": 2}, "levels_eV": {"the_top's_vacuum_over_the_bottom's": {"r²SCAN+rVV10": -0.85, "r²SCAN": -0.85, "PBEsol": -0.8, "LDA": -0.8, "HSE06": -0.91}, "about_the_edges": "Against the vacuum beside each face. The film's own edges are its last filled and first empty levels, wherever in the film they lie. The crystal's edges are those of the bulk, placed by the mean potential at the middle layers' cations, so they leave out surface states and confinement.", "the_film's_own_edges": {"r²SCAN+rVV10": {"top": {"ionisation_energy": 5.24, "electron_affinity": 1.37}, "bottom": {"ionisation_energy": 6.09, "electron_affinity": 2.22}, "gap": 3.87}, "one-shot HSE06": {"top": {"ionisation_energy": 5.95, "electron_affinity": 1.08}, "bottom": {"ionisation_energy": 6.8, "electron_affinity": 1.94}, "gap": 4.87}, "HSE06": {"top": {"ionisation_energy": 5.77, "electron_affinity": 1.16}, "bottom": {"ionisation_energy": 6.68, "electron_affinity": 2.07}, "gap": 4.61}}, "the_crystal's_edges": {"r²SCAN+rVV10": {"top": {"ionisation_energy": 5.26, "electron_affinity": 0.68}, "bottom": {"ionisation_energy": 6.11, "electron_affinity": 1.54}, "gap": 4.58}, "one-shot HSE06": {"top": {"ionisation_energy": 6.01, "electron_affinity": 0.22}, "bottom": {"ionisation_energy": 6.86, "electron_affinity": 1.07}, "gap": 5.79}, "HSE06": {"top": {"ionisation_energy": 5.84, "electron_affinity": 0.13}, "bottom": {"ionisation_energy": 6.75, "electron_affinity": 1.04}, "gap": 5.71}}, "change_in_the_crystal's_ionisation_energy_from_the_bare_film_as_the_faces'_mean": {"r²SCAN+rVV10": -0.57, "one-shot HSE06": -0.56, "HSE06": -0.65, "methods_agree_on_the_sign": "yes"}}, "r²SCAN+rVV10_structure": {"about": "Coordinations are Hoppe's effective ones, with their weighted bond lengths. An anion's charge is Bader's, with its hydrogens'. A face's anions are those down to 1.2 Å under its outer layer of cations.", "space_group_within_0.05_A": "P1", "its_cut_leaves_two_like_faces": false, "the_crystal": {"coordination": 6.8, "bond_A": 2.139, "bader_charge_e": 2.67, "anions": ["4 O on 3 cations at 2.11 Å, -1.33 e", "4 O on 4 cations at 2.18 Å, -1.34 e"]}, "layers_of_cations_from_the_top": {"coordination": [4.9, 6.4, 6.8, 7.0, 6.9, 6.6, 6.5, 5.5], "bond_A": [2.064, 2.134, 2.147, 2.156, 2.15, 2.133, 2.132, 2.092], "bader_charge_e": [2.6, 2.66, 2.66, 2.67, 2.67, 2.66, 2.66, 2.62]}, "spacings_between_them_A": [1.739, 1.811, 1.707, 1.717, 1.701, 1.849, 1.523], "their_changes_from_the_crystal's_percent": [-2.1, 0.9, -3.9, -4.3, -4.3, 3.0, -14.3], "each_face's_anions_and_any_foreign_ones_inside": {"top": ["1 O on 2 cations at 2.04 Å, -1.30 e", "2 O on 3 cations at 2.14 Å, -1.32 e", "1 OH on 2 cations at 2.21 Å, -0.73 e", "1 OH on 3 cations at 2.37 Å, -0.74 e"], "bottom": ["3 O on 3 cations at 2.12 Å, -1.30 e", "2 OH on 2 cations at 2.27 Å, -0.72 e"]}, "cell_A": [[5.248, 0.0, 0.0], [0.018, 7.142, 0.0], [0.0, 0.0, 28.1]], "fractional_positions": {"O": "0.3732 0.9800 0.7503; 0.2846 0.5135 0.7332; 0.8564 0.9006 0.7305; 0.7630 0.4788 0.7286; 0.1072 0.2280 0.6878; 0.2319 0.7715 0.6681; 0.6167 0.1499 0.6667; 0.7273 0.7228 0.6565; 0.3679 0.4702 0.6274; 0.8672 0.3859 0.6067; 0.2443 0.0301 0.6054; 0.7482 0.9796 0.5920; 0.0892 0.7135 0.5714; 0.5983 0.6062 0.5431; 0.2439 0.2749 0.5416; 0.7370 0.2262 0.5292; 0.3924 0.9275 0.5184; 0.8920 0.8318 0.4857; 0.2393 0.5228 0.4780; 0.7495 0.4709 0.4646; 0.0927 0.1539 0.4608; 0.5931 0.0495 0.4323; 0.2503 0.7690 0.4166; 0.7373 0.7179 0.4025; 0.3704 0.3736 0.3987; 0.8741 0.3173 0.3659; 0.2258 0.0239 0.3540; 0.7292 0.9814 0.3411; 0.1079 0.6329 0.3402; 0.5811 0.5303 0.3149; 0.2262 0.2720 0.2878; 0.7544 0.2195 0.2732; 0.3652 0.8854 0.2720; 0.8870 0.7584 0.2569", "H": "0.0082 0.9134 0.7500; 0.9159 0.4788 0.7483; 0.4777 0.9871 0.2629; 0.7058 0.7646 0.2497", "Zr": "0.4374 0.2356 0.7226; 0.9559 0.9857 0.6555; 0.4519 0.7592 0.5954; 0.9607 0.4900 0.5319; 0.4589 0.2579 0.4735; 0.9529 0.9815 0.4120; 0.4588 0.7644 0.3512; 0.9387 0.4757 0.2920", "Hf": "0.5118 0.7399 0.7186; 0.0330 0.5060 0.6621; 0.5259 0.2418 0.5932; 0.0299 0.0088 0.5353; 0.5291 0.7375 0.4715; 0.0289 0.5106 0.4119; 0.5096 0.2450 0.3411; 0.0151 0.0220 0.2918"}}, "notes_on_the_results": {"doubts": ["By formal charges, the crystal's polarisation and any moved ions leave over 11 μC/cm² on each face. So its energy and stress include those of the field and the changed polarisation throughout it, and aren't its faces' own.", "The bare film that its change counts from is only metastable, 0.35 J/m² over one that has left the phase, in r²SCAN+rVV10.", "It seems to have split into two opposed polar domains, so no shift is given.", "No barrier towards the lower film was calculated, so this one may only rest on a shoulder on the way there."]}, "run_times": ["a crystal's r²SCAN+rVV10 relaxation in VASP, with steps from PET-MAD, 5 runs (12 to 24 atoms): 246 to 776 s each on 16 vCPUs (AMD EPYC, Intel Xeon).", "a search of the faces with the learned potential PET-MAD, 6 runs (48 to 54 atoms): 380 to 866 s each on 16 vCPUs (AMD EPYC, Intel Xeon).", "a film's r²SCAN+rVV10 relaxation in VASP, with steps from PET-MAD, 15 runs (48 to 54 atoms): 403 to 2,193 s each on 16 vCPUs (AMD EPYC, Intel Xeon).", "relaxations with the learned potential PET-MAD, 4 runs (48 to 54 atoms): 40 to 83 s each on 8 vCPUs (AMD EPYC, Intel Xeon).", "a film's single points in VASP, in r²SCAN+rVV10, r²SCAN, PBEsol and the LDA, with Bader's charges by critic2, 2 runs (48 to 54 atoms): 595 to 857 s each on 16 vCPUs (AMD EPYC, Intel Xeon).", "a film's one-shot HSE06 single point in VASP, after one in r²SCAN+rVV10, 2 runs (48 to 54 atoms): 780 to 1,026 s each on 16 vCPUs (AMD EPYC, Intel Xeon).", "a film's HSE06 single point in VASP, after one in r²SCAN+rVV10, 2 runs (48 to 54 atoms): 4,811 to 5,473 s each on 32 vCPUs (AMD EPYC, Intel Xeon).", "a crystal's single points in VASP, in r²SCAN+rVV10, r²SCAN, PBEsol and the LDA, with Bader's charges by critic2 (12 atoms): 135 s on 8 vCPUs (AMD EPYC).", "a crystal's one-shot HSE06 single point in VASP, after one in r²SCAN+rVV10, 3 runs (12 atoms): 174 to 210 s each on 8 vCPUs (AMD EPYC).", "a crystal's HSE06 single point in VASP, after one in r²SCAN+rVV10, 3 runs (12 atoms): 929 to 1,441 s each on 32 vCPUs (AMD EPYC).", "a crystal's single points in VASP, in r²SCAN+rVV10, r²SCAN, PBEsol and the LDA, with Bader's charges by critic2, 2 runs (12 atoms): 169 to 322 s each on 16 vCPUs (AMD EPYC).", "a molecule's r²SCAN+rVV10 relaxation in VASP, and its single points in the other functionals (3 atoms): 457 s on 16 vCPUs (AMD EPYC)."]}